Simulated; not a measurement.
{"formula": "Sr7Pd2Ag2", "space_group": "Imm2", "property": "relaxed structure and formation energy", "method": {"name": "r²SCAN", "program": "dft", "known_error": "On alloys and other crystals with few anions or none in our tests, it missed measured formation enthalpies by 0.05 eV per atom and volumes by 1.5% on average. Its competing phases and elements may have used any of our builds. Put on one zero, their energies agreed within 0.13 meV per atom in nine of ten, but about one magnetic run in fifty ended in another state."}, "notes": ["A learned potential took the relaxation's first steps, and DFT finished it. No distortion of lower symmetry was looked for, except any that an order of spins or orbitals brings, so the crystal may be unstable against one.", "The hull is built from a list of measured and predicted phases of these elements, in the same method. Most of those were relaxed by a learned potential and then loosely by DFT, which in a few left the potential's cell as it was.", "In our tests the cohesive energies of 22 transition metals missed by 0.4 eV per atom on average, and a compound carries its elements' errors in proportion.", "The states at the Fermi level are averaged over about 0.1 eV.", "A label such as Sr1 counts that element's sites, in the structure's order.", "The formation energy is relative to fcc Sr (ferromagnetic in r²SCAN, unlike the real metal; the moments lower that metal by about 8 meV per Sr atom), fcc Pd (ferromagnetic in r²SCAN, unlike the real metal; the moments lower that metal by about 10 meV per Pd atom) and fcc Ag.", "Our list of phases has no other structure of this formula, so none was compared."], "values": {"formation_energy_eV_per_atom": -0.321, "energy_above_hull_meV_per_atom": 42, "cohesive_energy_eV_per_atom": 2.73, "band_gap_eV": 0.0, "states_at_fermi_level_per_eV_per_atom": 0.56, "unenhanced_sommerfeld_coefficient_mJ_per_K2_per_mol_of_atoms": 1.31, "density_g_per_cm3": 4.52, "volume_Å3_per_atom": 34.82, "magnetic_order": "none", "dimensions_of_bonding": 3, "is_polar": true, "nearest_neighbours_Å": {"Sr–Pd": 3.15, "Sr–Ag": 3.28}, "neighbours": {"Sr1": "3 Ag (2 at 3.28 and 1 at 3.45 Å), 8 Sr (4 at 4.02 and 4 at 4.14 Å) and 2 Pd at 4.11 Å", "Sr2": "2 Pd at 3.25 Å, 3 Ag (1 at 3.35 and 2 at 3.46 Å) and 6 Sr at 3.89 to 4.18 Å", "Sr3": "3 Pd (2 at 3.15 and 1 at 3.33 Å), 1 Ag at 3.39 Å and 8 Sr at 3.88 to 4.02 Å", "Sr4": "3 Pd (2 at 3.27 and 1 at 4.03 Å), 2 Ag at 3.31 Å and 7 Sr at 3.88 to 4.18 Å", "Pd": "9 Sr (7 at 3.15 to 3.33 and 2 at 4.03 to 4.11 Å)", "Ag1": "7 Sr (4 at 3.31, 2 at 3.35 and 1 at 3.45 Å)", "Ag2": "8 Sr (2 at 3.28, 2 at 3.39 and 4 at 3.46 Å)"}, "lowest_mixture_of_other_formulas": [{"formula": "Sr7Pd3", "space_group": "Pnma", "share_of_atoms": 0.545, "formation_energy_eV_per_atom": -0.425, "structure_is_by_analogy": true}, {"formula": "SrAg", "space_group": "Pnma", "share_of_atoms": 0.364, "formation_energy_eV_per_atom": -0.289, "structure_is_from": "the Materials Project"}, {"formula": "Sr4Pd", "space_group": "I4/mmm", "share_of_atoms": 0.091, "formation_energy_eV_per_atom": -0.294, "structure_is_from": "OQMD"}], "energy_above_that_mixture_meV_per_atom": 42}, "structure": {"cell": {"a": 4.417, "b": 16.748, "c": 10.357}, "sites": [["Sr", "2a", 0, 0, 0], ["Sr", "4d", 0, 0.1183, 0.4059], ["Sr", "4d", 0, 0.312, 0.6124], ["Sr", "4d", 0, 0.3616, 0.2467], ["Pd", "4d", 0, 0.2395, 0.9118], ["Ag", "2a", 0, 0, 0.6673], ["Ag", "2b", 0, 0.5, 0.7341]], "relaxed_in": "r²SCAN", "before_relaxation": {"source": "a calculated one from the Alexandria database", "space_group": "Imm2", "cell": {"a": 4.41, "b": 16.872, "c": 10.401}, "sites": [["Sr", "2a", 0, 0, 0], ["Sr", "4d", 0, 0.1188, 0.4082], ["Sr", "4d", 0, 0.313, 0.6144], ["Sr", "4d", 0, 0.3604, 0.248], ["Pd", "4d", 0, 0.2399, 0.9126], ["Ag", "2a", 0, 0, 0.6682], ["Ag", "2b", 0, 0.5, 0.7367]]}}, "notes_on_the_results": {"notes": ["No lower state came from starting with parallel or opposed spins."]}, "run_times": {"relaxation_and_ground_state": ["The learned potential PET-MAD, first guess at the structure, which DFT may not use (11 atoms): 13 s on 4 vCPUs (AMD EPYC).", "r²SCAN single point, 4 runs (11 atoms): from 24 s (144 k-points, light settings) to 72 s (40 k-points, spin-polarised) on 4 vCPUs, summing to 2.7 min.", "r²SCAN single point, 8 runs (spin-polarised, light settings): from 16 s (11 atoms, 128 k-points) to 97 s (22 atoms, 72 k-points) on 16 vCPUs (AMD EPYC), summing to 4.8 min.", "r²SCAN relaxation (11 atoms, 135 k-points, 4 steps): 17 s on 16 vCPUs (AMD EPYC).", "r²SCAN single point with band energies (11 atoms, 135 k-points, bands at 116 k-points): 29 s on 16 vCPUs (AMD EPYC).", "Together these used 1.7 vCPU-hours."]}}